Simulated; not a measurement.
{"formula": "Cu3N", "space_group": "Pm-3m", "property": "optical phonons", "units": {"highest phonon at Γ without LO–TO splitting": "cm⁻¹", "TO phonon at Γ": "cm⁻¹", "highest phonon at Γ with LO–TO splitting": "cm⁻¹", "LO phonon at Γ": "cm⁻¹"}, "notes": ["The starting structure is a measured one from the Crystallography Open Database, with 4 atoms in the primitive cell.", "A method without structure_from relaxed the crystal itself. Its time sums all of its runs on this crystal, with any search of magnetic orders. A method with structure_from starts from that ground state, whose runs its time leaves out, and so does one with relaxed_again_from, which then relaxes the crystal by its own method. Runs on elements and free atoms, which many crystals share, are mostly left out too. Machines differ, so like runs' times can differ severalfold. K-points are counted before symmetry."], "caution": "Some of these results are doubtful; see the notes after them.", "calculated": {"learned potentials": [{"method": "PET-MAD, harmonic, on a structure that the potential relaxed and DFT didn't", "program": "the learned potential PET-MAD", "relaxed_again_from": "r²SCAN", "calculation": "harmonic phonons in a learned potential", "values": {"highest phonon at Γ without LO–TO splitting": 681}, "vCPU_hours": 0.022, "longest_run": "phonopy, phonon spectrum and thermal properties from given force constants (4 atoms): 1 s on 4 vCPUs (Intel Xeon)"}, {"method": "PET-OMAD, harmonic, on a structure that the potential relaxed and DFT didn't", "program": "the learned potential PET-OMAD", "relaxed_again_from": "r²SCAN", "calculation": "harmonic phonons in a learned potential", "values": {"highest phonon at Γ without LO–TO splitting": 655}, "vCPU_hours": 0.02, "longest_run": "phonopy, phonon spectrum and thermal properties from given force constants (4 atoms): 1 s on 4 vCPUs (Intel Xeon)"}, {"method": "PET-OMat, harmonic, on a structure that the potential relaxed and DFT didn't", "program": "the learned potential PET-OMat", "relaxed_again_from": "r²SCAN", "calculation": "harmonic phonons in a learned potential", "values": {"highest phonon at Γ without LO–TO splitting": 640}, "vCPU_hours": 0.017, "longest_run": "phonopy, phonon spectrum and thermal properties from given force constants (4 atoms): 1 s on 4 vCPUs (Intel Xeon)"}], "the local density approximation": [{"method": "LDA", "program": "our DFT code", "structure_from": "LDA", "calculation": "lattice dynamics at Γ", "qualified_as": {"highest phonon at Γ with LO–TO splitting": "the same as without the splitting, since it is a metal in LDA", "TO phonon at Γ": "the highest polar mode's", "LO phonon at Γ": "the highest polar mode's; the same as its TO mode, since it is a metal in this method"}, "values": {"highest phonon at Γ without LO–TO splitting": 703, "highest phonon at Γ with LO–TO splitting": 703, "TO phonon at Γ": 703, "LO phonon at Γ": 703}, "vCPU_hours": 0.16, "longest_run": "Our DFT code, LDA DFPT Γ-point phonons with their ground state (4 atoms, 4,000 k-points): 36 s on 16 vCPUs (AMD EPYC)"}], "GGAs": [{"method": "AM05", "program": "VASP 6.6.1", "structure_from": "AM05", "calculation": "lattice dynamics at Γ", "qualified_as": {"TO phonon at Γ": "the highest polar mode's"}, "values": {"highest phonon at Γ without LO–TO splitting": 671, "TO phonon at Γ": 671}}, {"method": "BLYP", "program": "our DFT code", "structure_from": "BLYP", "calculation": "lattice dynamics at Γ", "qualified_as": {"TO phonon at Γ": "the highest polar mode's"}, "values": {"highest phonon at Γ without LO–TO splitting": 575, "TO phonon at Γ": 575}, "vCPU_hours": 0.0089, "longest_run": "Our DFT code, BLYP DFPT Γ-point phonons with their ground state (4 atoms, 500 k-points): 8 s on 4 vCPUs (AMD EPYC)"}, {"method": "BLYP", "program": "our DFT code", "structure_from": "BLYP", "calculation": "the dielectric response", "caution": "Some of these results are doubtful; see the notes after them.", "values": {"highest phonon at Γ with LO–TO splitting": 588, "LO phonon at Γ": 588}, "vCPU_hours": 0.027, "longest_run": "Our DFT code, BLYP DFPT Γ-point phonons, permittivity and Born charges with their ground state (4 atoms, 500 k-points, 2,916-point k-mesh for the density and further k-points of its own for the field's response): 24 s on 4 vCPUs (AMD EPYC)", "notes_on_the_results": {"notes": ["In BLYP, whose gaps are usually too narrow, the least direct gap is only 1.09 eV, so ε∞, which screens the LO–TO splitting, may be too large."]}}, {"method": "PBE", "program": "our DFT code", "structure_from": "PBE", "calculation": "lattice dynamics at Γ", "qualified_as": {"TO phonon at Γ": "the highest polar mode's"}, "values": {"highest phonon at Γ without LO–TO splitting": 626, "TO phonon at Γ": 626}, "vCPU_hours": 0.019, "longest_run": "Our DFT code, PBE DFPT Γ-point phonons with their ground state (4 atoms, 686 k-points): 17 s on 4 vCPUs (AMD EPYC)"}, {"method": "PBE", "program": "our DFT code", "structure_from": "PBE", "calculation": "the dielectric response", "caution": "Some of these results are doubtful; see the notes after them.", "values": {"highest phonon at Γ with LO–TO splitting": 636, "LO phonon at Γ": 636}, "vCPU_hours": 0.088, "longest_run": "Our DFT code, PBE DFPT Γ-point phonons, permittivity and Born charges with their ground state (4 atoms, 686 k-points, 1,600-point non-uniform k-mesh for the field's response in a reduced basis): 79 s on 4 vCPUs (AMD EPYC)", "notes_on_the_results": {"notes": ["In PBE, whose gaps are usually too narrow, the least direct gap is only 0.75 eV, so ε∞, which screens the LO–TO splitting, may be too large."]}}, {"method": "PBEsol", "program": "our DFT code", "structure_from": "PBEsol", "calculation": "lattice dynamics at Γ", "qualified_as": {"TO phonon at Γ": "the highest polar mode's"}, "values": {"highest phonon at Γ without LO–TO splitting": 672, "TO phonon at Γ": 672}, "vCPU_hours": 0.18, "longest_run": "Our DFT code, PBEsol DFPT Γ-point phonons with their ground state (4 atoms, 4,000 k-points): 41 s on 16 vCPUs (AMD EPYC)"}, {"method": "PBEsol, harmonic, on the crystal relaxed again in that", "program": "our DFT code", "relaxed_again_from": "r²SCAN", "calculation": "harmonic phonons", "values": {"highest phonon at Γ without LO–TO splitting": 672}, "vCPU_hours": 1.4, "longest_run": "Our DFT code, PBEsol single point (16 atoms, 864 k-points): 1.8 min on 16 vCPUs (Intel Xeon)"}, {"method": "revPBE", "program": "our DFT code", "structure_from": "revPBE", "calculation": "lattice dynamics at Γ", "qualified_as": {"TO phonon at Γ": "the highest polar mode's"}, "values": {"highest phonon at Γ without LO–TO splitting": 604, "TO phonon at Γ": 604}, "vCPU_hours": 0.019, "longest_run": "Our DFT code, revPBE DFPT Γ-point phonons with their ground state (4 atoms, 500 k-points): 17 s on 4 vCPUs (Intel Xeon)"}, {"method": "revPBE", "program": "our DFT code", "structure_from": "revPBE", "calculation": "the dielectric response", "caution": "Some of these results are doubtful; see the notes after them.", "values": {"highest phonon at Γ with LO–TO splitting": 614, "LO phonon at Γ": 614}, "vCPU_hours": 0.027, "longest_run": "Our DFT code, revPBE DFPT Γ-point phonons, permittivity and Born charges with their ground state (4 atoms, 500 k-points, 1,372-point k-mesh for the density and further k-points of its own for the field's response): 24 s on 4 vCPUs (AMD EPYC)", "notes_on_the_results": {"notes": ["In revPBE, whose gaps are usually too narrow, the least direct gap is only 0.82 eV, so ε∞, which screens the LO–TO splitting, may be too large."]}}, {"method": "RPBE", "program": "our DFT code", "structure_from": "RPBE", "calculation": "lattice dynamics at Γ", "qualified_as": {"TO phonon at Γ": "the highest polar mode's"}, "values": {"highest phonon at Γ without LO–TO splitting": 596, "TO phonon at Γ": 596}, "vCPU_hours": 0.0089, "longest_run": "Our DFT code, RPBE DFPT Γ-point phonons with their ground state (4 atoms, 500 k-points): 8 s on 4 vCPUs (AMD EPYC)"}, {"method": "RPBE", "program": "our DFT code", "structure_from": "RPBE", "calculation": "the dielectric response", "caution": "Some of these results are doubtful; see the notes after them.", "values": {"highest phonon at Γ with LO–TO splitting": 606, "LO phonon at Γ": 606}, "vCPU_hours": 0.027, "longest_run": "Our DFT code, RPBE DFPT Γ-point phonons, permittivity and Born charges with their ground state (4 atoms, 500 k-points, 1,372-point k-mesh for the density and further k-points of its own for the field's response): 24 s on 4 vCPUs (AMD EPYC)", "notes_on_the_results": {"notes": ["In RPBE, whose gaps are usually too narrow, the least direct gap is only 0.85 eV, so ε∞, which screens the LO–TO splitting, may be too large."]}}], "GGAs with dispersion forces": [{"method": "BEEF-vdW", "program": "VASP 6.6.1", "structure_from": "BEEF-vdW", "calculation": "lattice dynamics at Γ", "qualified_as": {"TO phonon at Γ": "the highest polar mode's"}, "values": {"highest phonon at Γ without LO–TO splitting": 601, "TO phonon at Γ": 601}}, {"method": "optB86b-vdW", "program": "VASP 6.6.1", "structure_from": "optB86b-vdW", "calculation": "lattice dynamics at Γ", "qualified_as": {"TO phonon at Γ": "the highest polar mode's"}, "values": {"highest phonon at Γ without LO–TO splitting": 651, "TO phonon at Γ": 651}}, {"method": "optB88-vdW", "program": "VASP 6.6.1", "structure_from": "optB88-vdW", "calculation": "lattice dynamics at Γ", "qualified_as": {"TO phonon at Γ": "the highest polar mode's"}, "values": {"highest phonon at Γ without LO–TO splitting": 634, "TO phonon at Γ": 634}}, {"method": "PBE+D3", "program": "our DFT code", "structure_from": "PBE+D3", "calculation": "lattice dynamics at Γ", "qualified_as": {"TO phonon at Γ": "the highest polar mode's"}, "values": {"highest phonon at Γ without LO–TO splitting": 668, "TO phonon at Γ": 668}, "vCPU_hours": 0.019, "longest_run": "Our DFT code, PBE+D3 DFPT Γ-point phonons with their ground state (4 atoms, 686 k-points): 17 s on 4 vCPUs (AMD EPYC)"}, {"method": "PBE+D3", "program": "our DFT code", "structure_from": "PBE+D3", "calculation": "the dielectric response", "caution": "Some of these results are doubtful; see the notes after them.", "values": {"highest phonon at Γ with LO–TO splitting": 677, "LO phonon at Γ": 677}, "vCPU_hours": 0.087, "longest_run": "Our DFT code, PBE+D3 DFPT Γ-point phonons, permittivity and Born charges with their ground state (4 atoms, 686 k-points, 1,600-point non-uniform k-mesh for the field's response in a reduced basis): 78 s on 4 vCPUs (AMD EPYC)", "notes_on_the_results": {"notes": ["In PBE+D3, whose gaps are usually too narrow, the least direct gap is only 0.64 eV, so ε∞, which screens the LO–TO splitting, may be too large."]}}, {"method": "rev-vdW-DF2", "program": "VASP 6.6.1", "structure_from": "rev-vdW-DF2", "calculation": "lattice dynamics at Γ", "qualified_as": {"TO phonon at Γ": "the highest polar mode's"}, "values": {"highest phonon at Γ without LO–TO splitting": 645, "TO phonon at Γ": 645}}, {"method": "revPBE+D3", "program": "our DFT code", "structure_from": "revPBE+D3", "calculation": "lattice dynamics at Γ", "qualified_as": {"TO phonon at Γ": "the highest polar mode's"}, "values": {"highest phonon at Γ without LO–TO splitting": 687, "TO phonon at Γ": 687}, "vCPU_hours": 0.28, "longest_run": "Our DFT code, revPBE+D3 DFPT Γ-point phonons with their ground state (4 atoms, 4,000 k-points): 64 s on 16 vCPUs (AMD EPYC)"}, {"method": "rVV10", "program": "VASP 6.6.1", "structure_from": "rVV10", "calculation": "lattice dynamics at Γ", "qualified_as": {"TO phonon at Γ": "the highest polar mode's"}, "values": {"highest phonon at Γ without LO–TO splitting": 611, "TO phonon at Γ": 611}}, {"method": "vdW-DF-cx", "program": "VASP 6.6.1", "structure_from": "vdW-DF-cx", "calculation": "lattice dynamics at Γ", "qualified_as": {"TO phonon at Γ": "the highest polar mode's"}, "values": {"highest phonon at Γ without LO–TO splitting": 665, "TO phonon at Γ": 665}}, {"method": "vdW-DF2", "program": "VASP 6.6.1", "structure_from": "vdW-DF2", "calculation": "lattice dynamics at Γ", "qualified_as": {"TO phonon at Γ": "the highest polar mode's"}, "values": {"highest phonon at Γ without LO–TO splitting": 542, "TO phonon at Γ": 542}}, {"method": "vdW-DF3-opt2", "program": "VASP 6.6.1", "structure_from": "vdW-DF3-opt2", "calculation": "lattice dynamics at Γ", "qualified_as": {"TO phonon at Γ": "the highest polar mode's"}, "values": {"highest phonon at Γ without LO–TO splitting": 649, "TO phonon at Γ": 649}}], "meta-GGAs": [{"method": "LAK", "program": "VASP 6.6.1", "structure_from": "LAK", "calculation": "lattice dynamics at Γ", "qualified_as": {"TO phonon at Γ": "the highest polar mode's"}, "values": {"highest phonon at Γ without LO–TO splitting": 632, "TO phonon at Γ": 632}}, {"method": "MS2", "program": "VASP 6.6.1", "structure_from": "MS2", "calculation": "lattice dynamics at Γ", "qualified_as": {"TO phonon at Γ": "the highest polar mode's"}, "values": {"highest phonon at Γ without LO–TO splitting": 678, "TO phonon at Γ": 678}}, {"method": "OFR2", "program": "VASP 6.6.1", "structure_from": "OFR2", "calculation": "lattice dynamics at Γ", "qualified_as": {"TO phonon at Γ": "the highest polar mode's"}, "values": {"highest phonon at Γ without LO–TO splitting": 664, "TO phonon at Γ": 664}}, {"method": "revTPSS", "program": "VASP 6.6.1", "structure_from": "revTPSS", "calculation": "lattice dynamics at Γ", "qualified_as": {"TO phonon at Γ": "the highest polar mode's"}, "values": {"highest phonon at Γ without LO–TO splitting": 679, "TO phonon at Γ": 679}}, {"method": "r²SCAN", "program": "our DFT code", "structure_from": "r²SCAN", "calculation": "lattice dynamics at Γ", "qualified_as": {"TO phonon at Γ": "the highest polar mode's"}, "values": {"highest phonon at Γ without LO–TO splitting": 668, "TO phonon at Γ": 668}, "vCPU_hours": 0.011, "longest_run": "Our DFT code, r²SCAN DFPT Γ-point phonons with their ground state (4 atoms, 500 k-points): 10 s on 4 vCPUs (AMD EPYC)"}, {"method": "r²SCAN", "program": "our DFT code", "structure_from": "r²SCAN", "calculation": "the dielectric response", "caution": "Some of these results are doubtful; see the notes after them.", "values": {"highest phonon at Γ with LO–TO splitting": 677, "LO phonon at Γ": 678}, "vCPU_hours": 0.099, "longest_run": "Our DFT code, r²SCAN DFPT Γ-point phonons, permittivity and Born charges with their ground state (4 atoms, 500 k-points, 5,324-point k-mesh for the density and further k-points of its own for the field's response): 89 s on 4 vCPUs (Intel Xeon)", "notes_on_the_results": {"notes": ["In r²SCAN, whose gaps are usually too narrow, the least direct gap is only 0.81 eV, so ε∞, which screens the LO–TO splitting, may be too large."]}}, {"method": "r²SCAN", "program": "VASP 6.6.1; our DFT code", "structure_from": "r²SCAN", "calculation": "the dielectric response", "qualified_as": {"TO phonon at Γ": "from a repeat of the vibrations alone; the highest polar mode's"}, "values": {"TO phonon at Γ": 666}, "notes_on_the_results": {"notes": ["The electronic permittivity wasn't repeated. In r²SCAN the least direct gap is only 0.81 eV, and under 1 eV VASP's response needs more k-points than we give it time for. The ions' part of the permittivity wasn't repeated."]}}, {"method": "r²SCAN+D3", "program": "our DFT code", "structure_from": "r²SCAN+D3", "calculation": "lattice dynamics at Γ", "qualified_as": {"TO phonon at Γ": "the highest polar mode's"}, "values": {"highest phonon at Γ without LO–TO splitting": 687, "TO phonon at Γ": 687}, "vCPU_hours": 0.012, "longest_run": "Our DFT code, r²SCAN+D3 DFPT Γ-point phonons with their ground state (4 atoms, 686 k-points): 11 s on 4 vCPUs (AMD EPYC)"}, {"method": "r²SCAN+D3", "program": "our DFT code", "structure_from": "r²SCAN+D3", "calculation": "the dielectric response", "caution": "Some of these results are doubtful; see the notes after them.", "values": {"highest phonon at Γ with LO–TO splitting": 696, "LO phonon at Γ": 696}, "vCPU_hours": 0.05, "longest_run": "Our DFT code, r²SCAN+D3 DFPT Γ-point phonons, permittivity and Born charges with their ground state (4 atoms, 686 k-points, 2,000-point k-mesh for the density and further k-points of its own for the field's response): 45 s on 4 vCPUs (Intel Xeon)", "notes_on_the_results": {"notes": ["In r²SCAN+D3, whose gaps are usually too narrow, the least direct gap is only 0.76 eV, so ε∞, which screens the LO–TO splitting, may be too large."]}}, {"method": "r²SCAN+D4", "program": "our DFT code", "structure_from": "r²SCAN+D4", "calculation": "lattice dynamics at Γ", "qualified_as": {"TO phonon at Γ": "the highest polar mode's"}, "values": {"highest phonon at Γ without LO–TO splitting": 680, "TO phonon at Γ": 680}, "vCPU_hours": 0.017, "longest_run": "Our DFT code, r²SCAN+D4 finite-difference Γ-point phonons with their ground state (4 atoms, 686 k-points): 15 s on 4 vCPUs (AMD EPYC)"}, {"method": "r²SCAN+D4", "program": "our DFT code", "structure_from": "r²SCAN+D4", "calculation": "the dielectric response", "caution": "Some of these results are doubtful; see the notes after them.", "values": {"highest phonon at Γ with LO–TO splitting": 689, "LO phonon at Γ": 689}, "vCPU_hours": 0.039, "longest_run": "Our DFT code, r²SCAN DFPT permittivity and Born charges with their ground state (4 atoms, 686 k-points, 2,000-point k-mesh for the density and further k-points of its own for the field's response): 20 s on 4 vCPUs (AMD EPYC)", "notes_on_the_results": {"notes": ["In r²SCAN, whose gaps are usually too narrow, the least direct gap is only 0.78 eV, so ε∞, which screens the LO–TO splitting, may be too large."]}}, {"method": "r²SCAN+rVV10", "program": "our DFT code", "structure_from": "r²SCAN+rVV10", "calculation": "lattice dynamics at Γ", "qualified_as": {"TO phonon at Γ": "the highest polar mode's"}, "values": {"highest phonon at Γ without LO–TO splitting": 680, "TO phonon at Γ": 680}, "vCPU_hours": 0.027, "longest_run": "Our DFT code, r²SCAN+rVV10 finite-difference Γ-point phonons with their ground state (4 atoms, 686 k-points): 6 s on 16 vCPUs (AMD EPYC)"}, {"method": "r²SCAN+rVV10", "program": "our DFT code", "structure_from": "r²SCAN+rVV10", "calculation": "the dielectric response", "caution": "Some of these results are doubtful; see the notes after them.", "values": {"highest phonon at Γ with LO–TO splitting": 689, "LO phonon at Γ": 689}, "vCPU_hours": 0.05, "longest_run": "Our DFT code, r²SCAN DFPT permittivity and Born charges with their ground state (4 atoms, 686 k-points, 2,000-point k-mesh for the density and further k-points of its own for the field's response): 21 s on 4 vCPUs (AMD EPYC)", "notes_on_the_results": {"notes": ["In r²SCAN, whose gaps are usually too narrow, the least direct gap is only 0.75 eV, so ε∞, which screens the LO–TO splitting, may be too large."]}}, {"method": "r²SCAN, harmonic", "program": "our DFT code", "structure_from": "r²SCAN", "calculation": "harmonic phonons", "values": {"highest phonon at Γ without LO–TO splitting": 668}, "vCPU_hours": 1.9, "longest_run": "Our DFT code, r²SCAN single point (16 atoms, 864 k-points): 1.7 min on 16 vCPUs (AMD EPYC)", "notes_on_the_results": {"notes": ["The band gap in r²SCAN is too small for Born charges, so the LO–TO splitting is left out near Γ, and the top of each band of modes may be too low."]}}, {"method": "r²SCAN-L", "program": "VASP 6.6.1", "structure_from": "r²SCAN-L", "calculation": "lattice dynamics at Γ", "qualified_as": {"TO phonon at Γ": "the highest polar mode's"}, "values": {"highest phonon at Γ without LO–TO splitting": 640, "TO phonon at Γ": 640}}, {"method": "SCAN", "program": "VASP 6.6.1", "structure_from": "SCAN", "calculation": "lattice dynamics at Γ", "qualified_as": {"TO phonon at Γ": "the highest polar mode's"}, "values": {"highest phonon at Γ without LO–TO splitting": 678, "TO phonon at Γ": 678}}], "hybrid functionals": [{"method": "B3LYP", "program": "our DFT code", "structure_from": "B3LYP", "calculation": "lattice dynamics at Γ", "qualified_as": {"TO phonon at Γ": "the highest polar mode's"}, "values": {"highest phonon at Γ without LO–TO splitting": 615, "TO phonon at Γ": 615}, "vCPU_hours": 0.6, "longest_run": "Our DFT code, B3LYP DFPT Γ-point phonons with their ground state (4 atoms, 500 k-points): 2.3 min on 16 vCPUs (AMD EPYC)"}, {"method": "B3LYP", "program": "our DFT code", "structure_from": "B3LYP", "calculation": "the dielectric response", "values": {"highest phonon at Γ with LO–TO splitting": 633, "LO phonon at Γ": 633}, "vCPU_hours": 1.1, "longest_run": "Our DFT code, B3LYP DFPT Γ-point phonons with their ground state (4 atoms, 500 k-points): 2.3 min on 16 vCPUs (AMD EPYC)"}, {"method": "HSE06", "program": "our DFT code", "structure_from": "HSE06", "calculation": "lattice dynamics at Γ", "qualified_as": {"TO phonon at Γ": "the highest polar mode's"}, "values": {"highest phonon at Γ without LO–TO splitting": 660, "TO phonon at Γ": 660}, "vCPU_hours": 0.38, "longest_run": "Our DFT code, HSE06 DFPT Γ-point phonons with their ground state (4 atoms, 500 k-points): 86 s on 16 vCPUs (AMD EPYC)"}, {"method": "HSE06", "program": "our DFT code", "structure_from": "HSE06", "calculation": "the dielectric response", "values": {"highest phonon at Γ with LO–TO splitting": 674, "LO phonon at Γ": 674}, "vCPU_hours": 0.89, "longest_run": "Our DFT code, HSE06 DFPT permittivity and Born charges with their ground state (4 atoms, 128 k-points, 360-point non-uniform k-mesh for the field's response in a reduced basis, 4×4×4 k-mesh for the exact exchange in that response): 1.9 min on 16 vCPUs (AMD EPYC)"}, {"method": "HSE06+D3", "program": "our DFT code", "structure_from": "HSE06+D3", "calculation": "lattice dynamics at Γ", "qualified_as": {"TO phonon at Γ": "the highest polar mode's"}, "values": {"highest phonon at Γ without LO–TO splitting": 709, "TO phonon at Γ": 709}, "vCPU_hours": 0.62, "longest_run": "Our DFT code, HSE06+D3 DFPT Γ-point phonons with their ground state (4 atoms, 686 k-points): 2.3 min on 16 vCPUs (AMD EPYC)"}, {"method": "HSE06+D3", "program": "our DFT code", "structure_from": "HSE06+D3", "calculation": "the dielectric response", "values": {"highest phonon at Γ with LO–TO splitting": 722, "LO phonon at Γ": 722}, "vCPU_hours": 1.2, "longest_run": "Our DFT code, HSE06+D3 DFPT Γ-point phonons with their ground state (4 atoms, 686 k-points): 2.3 min on 16 vCPUs (AMD EPYC)"}, {"method": "HSEsol", "program": "our DFT code", "structure_from": "HSEsol", "calculation": "lattice dynamics at Γ", "qualified_as": {"TO phonon at Γ": "the highest polar mode's"}, "values": {"highest phonon at Γ without LO–TO splitting": 692, "TO phonon at Γ": 692}, "vCPU_hours": 0.78, "longest_run": "Our DFT code, HSEsol DFPT Γ-point phonons with their ground state (4 atoms, 686 k-points): 2.9 min on 16 vCPUs (AMD EPYC)"}, {"method": "HSEsol", "program": "our DFT code", "structure_from": "HSEsol", "calculation": "the dielectric response", "values": {"highest phonon at Γ with LO–TO splitting": 705, "LO phonon at Γ": 705}, "vCPU_hours": 1.5, "longest_run": "Our DFT code, HSEsol DFPT Γ-point phonons with their ground state (4 atoms, 686 k-points): 2.9 min on 16 vCPUs (AMD EPYC)"}, {"method": "PBE0", "program": "our DFT code", "structure_from": "PBE0", "calculation": "lattice dynamics at Γ", "qualified_as": {"TO phonon at Γ": "the highest polar mode's"}, "values": {"highest phonon at Γ without LO–TO splitting": 661, "TO phonon at Γ": 661}, "vCPU_hours": 0.51, "longest_run": "Our DFT code, PBE0 DFPT Γ-point phonons with their ground state (4 atoms, 500 k-points): 1.9 min on 16 vCPUs (AMD EPYC)"}, {"method": "PBE0", "program": "our DFT code", "structure_from": "PBE0", "calculation": "the dielectric response", "values": {"highest phonon at Γ with LO–TO splitting": 677, "LO phonon at Γ": 677}, "vCPU_hours": 1.2, "longest_run": "Our DFT code, PBE0 DFPT Γ-point phonons with their ground state (4 atoms, 500 k-points): 1.9 min on 16 vCPUs (AMD EPYC)"}, {"method": "r²SCAN0", "program": "our DFT code", "structure_from": "r²SCAN0", "calculation": "lattice dynamics at Γ", "qualified_as": {"TO phonon at Γ": "the highest polar mode's"}, "values": {"highest phonon at Γ without LO–TO splitting": 684, "TO phonon at Γ": 684}, "vCPU_hours": 0.79, "longest_run": "Our DFT code, r²SCAN0 DFPT Γ-point phonons with their ground state (4 atoms, 500 k-points): 3.0 min on 16 vCPUs (AMD EPYC)"}, {"method": "r²SCAN0", "program": "our DFT code", "structure_from": "r²SCAN0", "calculation": "the dielectric response", "values": {"highest phonon at Γ with LO–TO splitting": 699, "LO phonon at Γ": 700}, "vCPU_hours": 1.4, "longest_run": "Our DFT code, r²SCAN0 DFPT Γ-point phonons with their ground state (4 atoms, 500 k-points): 3.0 min on 16 vCPUs (AMD EPYC)"}, {"method": "r²SCANh", "program": "our DFT code", "structure_from": "r²SCANh", "calculation": "lattice dynamics at Γ", "qualified_as": {"TO phonon at Γ": "the highest polar mode's"}, "values": {"highest phonon at Γ without LO–TO splitting": 675, "TO phonon at Γ": 675}, "vCPU_hours": 0.57, "longest_run": "Our DFT code, r²SCANh DFPT Γ-point phonons with their ground state (4 atoms, 500 k-points): 2.1 min on 16 vCPUs (AMD EPYC)"}, {"method": "r²SCANh", "program": "our DFT code", "structure_from": "r²SCANh", "calculation": "the dielectric response", "notes": ["Those differ slightly, which adds to the error of any difference between the runs, and can by itself fail a check."], "caution": "Some of these results are doubtful; see the notes after them.", "values": {"highest phonon at Γ with LO–TO splitting": 687, "LO phonon at Γ": 687}, "vCPU_hours": 0.99, "longest_run": "Our DFT code, r²SCANh DFPT Γ-point phonons with their ground state (4 atoms, 500 k-points): 2.0 min on 16 vCPUs (AMD EPYC)", "notes_on_the_results": {"notes": ["The field's k-mesh was a little too coarse. So the response is corrected by two thirds of the change that r²SCAN shows from that mesh to a converged one, since HSE06's electronic permittivity changed by about that share in our tests."]}}]}, "without_a_value": [{"methods": ["the dielectric response, on LDA in our DFT code"], "why": "Our set-up doesn't run it: A permittivity needs an insulator, and this crystal has no gap, or almost none. That goes by its ground state in LDA, and not by the real crystal."}, {"methods": ["the dielectric response, on PBEsol in our DFT code"], "why": "Our set-up doesn't run it: A permittivity needs an insulator, and this crystal has no gap, or almost none. That goes by its ground state in PBEsol, and not by the real crystal."}, {"methods": ["the dielectric response, on revPBE+D3 in our DFT code"], "why": "It ran, and gave no value of this that we count. Its report says: This tool's values are printed only as calculated, and are too unsure to count as results. In revPBE+D3 the gap is only 0.07 eV, which is under the limit that we set for relying on the response to a field."}], "notes_on_the_results": {"notes_on_several_methods": [{"methods": ["BLYP in our DFT code, on the structure from BLYP", "PBE in our DFT code, on the structure from PBE", "revPBE in our DFT code, on the structure from revPBE", "RPBE in our DFT code, on the structure from RPBE", "PBE+D3 in our DFT code, on the structure from PBE+D3", "r²SCAN in our DFT code, on the structure from r²SCAN", "r²SCAN+D3 in our DFT code, on the structure from r²SCAN+D3"], "note": "The k-mesh may be coarse for the vibrations. It wasn't refined further, since a small error in their forces would change the static permittivity by under 4%."}]}}